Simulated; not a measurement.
{"formula": "Ba4LuSbO8", "space_group": "Cmmm", "property": "refractive index and optical absorption", "method": {"name": "r²SCAN by independent particles, moved to HSE06's gap, without excitons, local fields, phonons or spin–orbit coupling", "program": "dft", "known_error": "In our tests on 54 crystals with direct gaps over 1.2 eV, it missed the refractive index measured below the gap by 3% on average, while Abbe numbers were about a quarter too high, and absorption near the edge was often only half the measured."}, "notes": ["If p, d or f levels of Sb form a band edge, spin–orbit coupling mixes them, which can brighten a weak or forbidden transition, though not one that parity forbids, and can shrink the spread between polarisations.", "r²SCAN puts lutetium's filled 4f level too high, so it may form the valence top here or mix into it, where a real crystal's doesn't.", "Coordinates of k are in the reciprocal axes of the conventional cell.", "The remaining notes are on the crystal's structure and ground state.", "The gap in r²SCAN is typically 20 to 30% too narrow, by our tests."], "structure": {"cell": {"a": 5.889, "b": 13.503, "c": 5.909}, "sites": [["Ba", "4i", 0, 0.3524, 0], ["Ba", "4j", 0, 0.1477, 0.5], ["Lu", "2a", 0, 0, 0], ["Sb", "2c", 0.5, 0, 0.5], ["O", "4i", 0, 0.1636, 0], ["O", "4j", 0, 0.3498, 0.5], ["O", "8o", 0.2596, 0, 0.2646]], "relaxed_in": "r²SCAN", "starting_structure": "a guess, made by putting other elements into another crystal's structure, and relaxing or resizing it with learned potentials"}, "values": {"refractive_index_at_long_wavelengths": 1.92, "electronic_permittivity": 3.68, "refractive_index_at_589_nm": 1.95, "refractive_index_at_589_nm_by_polarisation": {"along a": 1.94, "along b": 1.97, "along c": 1.94}, "birefringence_at_long_wavelengths": 0.028, "birefringence_at_589_nm": 0.029, "abbe_number": 42, "onset_of_direct_absorption_at_1_per_μm_eV": 5.12, "onset_above_band_gap_eV": 0.51, "onset_of_direct_absorption_at_10_per_μm_eV": 6.03, "direct_absorption_at_589_nm_per_μm": 0, "efficiency_of_an_ideal_solar_cell_0.5_μm_thick_by_direct_absorption_percent": 0.0}, "ground_state": {"method": "r²SCAN", "program": "dft", "energy_above_hull_meV_per_atom": 0, "magnetic_order": "none"}, "notes_on_the_results": {"notes": ["Every transition is moved up by 1.15 eV, which makes the least direct gap 4.85 eV, as in HSE06. The band gap in HSE06 is 4.61 eV, and without phonons nothing is absorbed between the two.", "The transition across r²SCAN's least direct gap, at the zone-boundary point k = (0, 1, 0), is forbidden or nearly so: its Kane energy 2|p|²/m is under 0.01 eV. The first transition at that point whose mean Kane energy is 1 eV or more lies 0.90 eV higher.", "Some polarisation reaches 1 per μm at 5.06 eV, and at 5.17 eV all of them do, a spread of 0.11 eV. By axis, it is first reached at 5.17 eV along a, 5.06 eV along b and 5.16 eV along c.", "Up to 12 eV, the mean ε₂, smoothed by 0.1 eV, has a peak of 5.3 at 8.5 eV.", "The onsets share the error of HSE06's gap. In our tests on crystals other than halides to which it gave 4 to 6 eV, HSE06 missed 14 measured band gaps by 0.4 eV on average, nearly always too narrow, and 28 edges of absorption by as much, either way."]}, "run_times": {"this_property": ["HSE06 single point with band energies (14 atoms, 36 k-points, bands at 3 k-points): 9 s on 16 vCPUs (AMD EPYC).", "r²SCAN single point with independent-particle optics (14 atoms, 72 k-points, 137 bands, k·p interpolation between the k-points): 48 s on 4 vCPUs (AMD EPYC).", "r²SCAN single point with independent-particle optics (14 atoms, 72 k-points, 1 k-point for the optics, 52 empty bands): 16 s on 4 vCPUs (AMD EPYC).", "Together these used 6.7 vCPU-minutes."]}}